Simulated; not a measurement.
{"material": "amorphous SiO₂/largely crystalline HfO₂ with an oxide layer of 50% Dy and 50% W", "family": "dipole layers between amorphous silica and largely crystalline hafnia", "design": {"dopant": "Dy", "codopant": "W", "share": 50}, "added_cations_1e14_per_cm2": {"Dy": 3.63, "W": 3.63}, "method": "Learned potentials made this structure. NEP89 quenched the two films, and PET-MAD relaxed them, and then, with every mass set to 25 u, melted the middle of the stack at 5000 K, held it at 3200 K for 4.5 ps, cooled it to 1400 K in 9 ps and then to 100 K, and relaxed it. r²SCAN in our DFT code at 500 eV (PAW, Γ point, dipole correction) then relaxed it for up to 12 steps, towards 0.12 eV/Å. Atoms tagged 0 stayed where the potentials put them, and those tagged 2 moved as one body. The undoped stacks' and crystalline oxides' values were calculated beforehand in our DFT code, with the same PAW files. A threshold shift is the vacuum step of a blank, which is the same stack with a layer of HfO₂, less this stack's. The learned potential is poor for open 4f shells, so it melted Y in place of Dy, and only the DFT relaxation tells the two apart. There Dy is trivalent, with its 4f electrons held in the core, so their levels are left out of the gap.", "check_against_measurements": "This method missed its check: for six elements, differences between mean shifts were 0.32 V off, where 0.25 was allowed and predicting no change gives 0.44. That supports a large change's direction, and not its size. The other quantities are unchecked. Measured with Dy alone, in other stacks: about −0.25 V from a 1 nm cap, of which an unknown share reached the interface (Van Elshocht et al., Journal of Vacuum Science and Technology B 27, 209, 2009). No measured shift was compared for W.", "limits": "There is no silicon channel, gate metal or fixed charge, and the layer was put at the interface by hand. The potentials have no explicit long-range electrostatics. PET-MAD's energies favour large dipoles more than r²SCAN's do, so it probably exaggerates differences between layers. The slab's free faces can set its gap. The melt's height is fixed by an assumed volume for each oxide, which the added thickness mostly repeats.", "note": "This is one small glass. Its step scatters from glass to glass by 0.6 to 1.2 V, depending on the layer, so only the mean of many is a prediction. A state's shares are as our DFT code divides it among the atoms, and another division would give other shares.", "caution": "Some of these results are doubtful; see the notes after them.", "zero_of_the_shifts": "The blank only adds HfO₂ to HfO₂, which should shift nothing, yet its vacuum step lies 0.26 ± 0.05 V from that of the stack with no layer, for an unknown cause. So the zero of these shifts is unsure by about that much, and those from the blank were mostly more negative than the measured ones.", "threshold_shift_of_all_cells_V": {"mean": -0.297, "standard_error": 0.073, "cells": 128, "mean_from_the_stack_with_no_layer": -0.032}, "r2SCAN": {"vacuum_step_hafnia_less_silica_eV": -1.468, "slab_gap_eV": 3.591, "highest_filled_state_shares": {"O": 0.95, "Si": 0.0, "Hf": 0.05, "W": 0.0, "Dy": 0.0}, "lowest_empty_state_shares": {"O": 0.37, "Si": 0.0, "Hf": 0.08, "W": 0.54, "Dy": 0.02}, "threshold_shift_V": 0.073, "largest_force_left_eV_per_angstrom": 0.111, "dopants": {"Dy": {"effective_coordination_number": 5.33, "oxygen_bond_angstrom": 2.244, "share_of_its_oxygens_on_Si": 0.14, "share_of_its_oxygens_on_Hf": 0.55}, "W": {"effective_coordination_number": 4.28, "oxygen_bond_angstrom": 1.829, "share_of_its_oxygens_on_Si": 0.0, "share_of_its_oxygens_on_Hf": 0.56}}, "Si_O_Si_bridges": 45, "oxygens_on_one_Si": 6, "O_O_bonds": 0}, "structure_from_the_learned_potentials": {"cell_angstrom": [10.5, 10.5, 30.0], "elements": "O O Si O Si O O O O O Si Si O O O O O O O Si O O Si O O O O O Si O O O O Si O Si O Si O O Si O O O Si O O O Si O Si Si Si Si Si O O O O O O O O O Si Si Si Si O Si O Si O O O Hf O O O O O O O Hf Hf O O O O O Hf Hf O O O O O O Hf Hf O O Hf O Hf O O Hf Hf O Hf Hf O O Hf O Hf O O Hf O O O O O O Hf O Hf O O Hf O O O Hf O Hf Hf O O Hf Hf O W W O O W Dy O O Dy Dy O O O O O O O O O O O Dy O O O W", "tags": "11101100100001111100010011001010101110101001101101000000001100000111111121221212111222211121221111211111122112211222122221212222112211121122211211111111111111111111111111", "positions_angstrom": [[0.574, 3.332, 11.656], [10.185, 3.97, 9.277], [1.904, 0.592, 9.519], [2.556, 7.418, 8.759], [10.343, 2.753, 10.344], [7.285, 1.978, 13.553], [2.048, 0.667, 7.932], [3.734, 3.728, 5.998], [1.604, 9.552, 9.903], [0.396, 8.59, 7.714], [4.088, 7.032, 8.408], [5.14, 9.681, 6.879], [4.251, 5.845, 7.321], [4.2, 9.74, 11.796], [4.77, 1.602, 12.597], [7.949, 4.189, 12.593], [0.117, 7.408, 9.962], [0.506, 5.959, 12.032], [7.866, 5.01, 7.609], [4.957, 4.532, 6.683], [5.914, 10.472, 8.081], [8.211, 0.018, 9.368], [1.022, 4.642, 8.572], [4.654, 8.32, 7.618], [6.573, 1.526, 10.808], [6.256, 9.056, 10.21], [7.579, 8.41, 7.91], [7.849, 2.363, 8.349], [7.534, 3.544, 14.024], [9.134, 9.117, 5.837], [8.772, 3.834, 15.041], [1.551, 3.405, 7.66], [7.189, 4.159, 9.988], [1.189, 8.236, 9.062], [6.676, 10.173, 12.644], [9.869, 6.958, 11.338], [5.874, 7.732, 12.249], [7.139, 3.821, 8.429], [3.475, 6.823, 11.954], [9.204, 5.132, 5.466], [1.452, 4.706, 11.534], [6.347, 9.361, 5.804], [3.873, 10.435, 6.206], [1.909, 4.928, 9.933], [5.713, 9.224, 11.702], [7.524, 7.031, 5.723], [5.849, 5.333, 11.747], [0.623, 1.493, 9.784], [2.306, 0.413, 6.348], [3.134, 1.146, 10.421], [7.704, 5.474, 6.061], [7.001, 9.549, 8.904], [0.225, 5.644, 5.854], [2.143, 3.384, 6.118], [7.676, 8.526, 6.284], [5.615, 3.677, 7.899], [6.231, 4.824, 5.654], [2.024, 1.841, 5.615], [4.908, 6.729, 9.769], [8.946, 2.144, 10.806], [0.423, 7.21, 5.398], [0.58, 5.734, 7.448], [1.295, 9.807, 5.682], [1.266, 4.502, 5.289], [0.193, 8.676, 6.122], [4.948, 6.618, 11.405], [7.392, 5.006, 11.334], [7.858, 1.538, 9.785], [8.482, 6.15, 10.983], [6.355, 1.308, 12.415], [2.24, 0.78, 12.902], [3.523, 0.731, 11.96], [9.188, 6.895, 22.876], [3.53, 3.388, 16.972], [7.438, 9.647, 24.65], [5.691, 8.358, 24.27], [3.986, 0.241, 21.151], [2.193, 4.375, 22.686], [3.788, 5.579, 21.028], [3.942, 1.965, 24.709], [6.521, 8.715, 18.419], [2.542, 4.522, 12.682], [6.285, 8.564, 15.549], [9.195, 3.116, 24.274], [0.44, 0.531, 23.176], [5.696, 4.366, 22.689], [0.444, 1.965, 24.703], [6.18, 4.049, 14.768], [4.266, 8.53, 20.008], [6.018, 3.17, 18.681], [9.189, 8.359, 24.268], [9.058, 9.472, 20.507], [3.936, 9.649, 24.644], [7.44, 7.207, 24.696], [8.961, 5.311, 19.067], [1.651, 7.839, 14.331], [3.878, 3.115, 20.282], [7.273, 8.294, 20.778], [7.44, 5.776, 23.17], [5.787, 9.68, 20.596], [7.434, 5.566, 21.051], [2.343, 5.31, 18.723], [5.616, 4.258, 20.516], [0.464, 10.484, 21.028], [3.698, 6.723, 19.323], [3.937, 7.209, 24.696], [3.94, 4.404, 24.642], [2.068, 4.083, 20.495], [8.995, 5.582, 16.036], [0.436, 9.65, 24.64], [3.939, 5.778, 23.17], [7.53, 6.742, 19.347], [5.591, 5.883, 19.24], [7.444, 1.963, 24.711], [3.941, 0.531, 23.182], [0.442, 4.406, 24.637], [6.004, 5.856, 15.486], [5.694, 9.617, 22.691], [2.191, 6.897, 22.872], [5.695, 3.113, 24.277], [2.193, 1.645, 22.888], [9.077, 2.534, 19.197], [5.69, 6.891, 22.88], [1.02, 8.011, 17.184], [2.188, 9.621, 22.686], [9.192, 4.37, 22.687], [2.193, 3.117, 24.272], [5.693, 1.642, 22.895], [2.412, 9.592, 20.555], [5.699, 0.716, 19.283], [9.191, 1.646, 22.89], [7.442, 0.528, 23.183], [0.453, 5.416, 20.922], [9.867, 9.834, 14.711], [7.579, 0.407, 20.86], [2.189, 8.361, 24.265], [4.304, 7.415, 17.311], [0.358, 1.4, 19.411], [0.439, 5.78, 23.164], [7.445, 4.403, 24.645], [9.184, 9.62, 22.69], [9.136, 4.059, 20.611], [2.758, 6.224, 13.731], [0.441, 7.21, 24.692], [5.375, 8.846, 17.049], [0.696, 8.686, 15.582], [0.464, 2.825, 20.898], [9.444, 8.117, 12.338], [1.831, 3.97, 16.775], [0.759, 1.09, 14.319], [2.161, 0.397, 19.063], [9.639, 7.421, 15.48], [0.389, 6.535, 18.858], [3.861, 1.775, 18.478], [4.503, 10.37, 17.067], [7.357, 6.059, 17.11], [7.283, 3.075, 20.792], [1.928, 7.773, 19.877], [2.215, 5.179, 15.496], [1.091, 2.683, 15.805], [4.45, 6.517, 14.574], [0.168, 5.059, 17.068], [7.59, 6.326, 14.487], [1.62, 10.241, 15.749], [1.542, 2.943, 18.573], [8.187, 8.424, 13.994], [7.529, 1.402, 17.44], [9.27, 7.866, 19.343], [9.504, 0.034, 18.924], [7.232, 1.84, 19.066]]}, "structure_after_r2SCAN": {"cell_angstrom": [10.5, 10.5, 30.0], "elements": "O O Si O Si O O O O O Si Si O O O O O O O Si O O Si O O O O O Si O O O O Si O Si O Si O O Si O O O Si O O O Si O Si Si Si Si Si O O O O O O O O O Si Si Si Si O Si O Si O O O Hf O O O O O O O Hf Hf O O O O O Hf Hf O O O O O O Hf Hf O O Hf O Hf O O Hf Hf O Hf Hf O O Hf O Hf O O Hf O O O O O O Hf O Hf O O Hf O O O Hf O Hf Hf O O Hf Hf O W W O O W Dy O O Dy Dy O O O O O O O O O O O Dy O O O W", "tags": "11101100100001111100010011001010101110101001101101000000001100000111111121221212111222211121221111211111122112211222122221212222112211121122211211111111111111111111111111", "positions_angstrom": [[0.562, 3.343, 11.671], [10.185, 3.962, 9.275], [1.915, 0.588, 9.515], [2.556, 7.418, 8.759], [10.347, 2.751, 10.345], [7.239, 2.054, 13.526], [2.048, 0.667, 7.932], [3.734, 3.728, 5.998], [1.599, 9.554, 9.904], [0.396, 8.59, 7.714], [4.088, 7.032, 8.408], [5.14, 9.681, 6.879], [4.251, 5.845, 7.321], [4.175, 9.767, 11.83], [4.742, 1.646, 12.572], [7.974, 4.232, 12.57], [0.121, 7.391, 9.934], [0.481, 5.974, 12.02], [7.866, 5.01, 7.609], [4.957, 4.532, 6.683], [5.914, 10.472, 8.081], [8.207, 0.017, 9.383], [1.022, 4.642, 8.572], [4.654, 8.32, 7.618], [6.564, 1.564, 10.792], [6.21, 9.105, 10.195], [7.579, 8.41, 7.91], [7.849, 2.363, 8.349], [7.489, 3.621, 13.998], [9.134, 9.117, 5.837], [8.703, 3.93, 15.041], [1.551, 3.405, 7.66], [7.202, 4.162, 9.984], [1.189, 8.236, 9.062], [6.657, 10.222, 12.616], [9.858, 6.977, 11.305], [5.887, 7.761, 12.182], [7.139, 3.821, 8.429], [3.462, 6.886, 11.734], [9.204, 5.132, 5.466], [1.437, 4.723, 11.523], [6.347, 9.361, 5.804], [3.873, 10.435, 6.206], [1.895, 4.932, 9.929], [5.685, 9.264, 11.691], [7.524, 7.031, 5.723], [5.856, 5.357, 11.724], [0.642, 1.496, 9.808], [2.306, 0.413, 6.348], [3.172, 1.145, 10.37], [7.704, 5.474, 6.061], [7.001, 9.549, 8.904], [0.225, 5.644, 5.854], [2.143, 3.384, 6.118], [7.676, 8.526, 6.284], [5.615, 3.677, 7.899], [6.231, 4.824, 5.654], [2.024, 1.841, 5.615], [5.001, 6.717, 9.697], [8.954, 2.134, 10.808], [0.423, 7.21, 5.398], [0.58, 5.734, 7.448], [1.295, 9.807, 5.682], [1.266, 4.502, 5.289], [0.193, 8.676, 6.122], [4.981, 6.645, 11.33], [7.398, 5.034, 11.313], [7.856, 1.542, 9.786], [8.476, 6.179, 10.939], [6.326, 1.357, 12.397], [2.184, 0.839, 12.797], [3.511, 0.768, 11.928], [9.196, 6.855, 22.435], [3.573, 3.335, 16.673], [7.446, 9.608, 24.208], [5.698, 8.319, 23.829], [4.007, 0.257, 20.645], [2.2, 4.336, 22.245], [3.757, 5.572, 20.612], [3.95, 1.925, 24.267], [6.651, 8.855, 18.049], [2.554, 4.604, 12.643], [6.233, 8.684, 15.299], [9.202, 3.077, 23.833], [0.447, 0.492, 22.734], [5.704, 4.327, 22.248], [0.452, 1.926, 24.262], [6.119, 4.17, 14.671], [4.282, 8.751, 19.156], [6.22, 3.368, 18.09], [9.196, 8.32, 23.827], [8.976, 9.571, 20.155], [3.943, 9.61, 24.203], [7.447, 7.168, 24.255], [9.013, 5.485, 18.501], [1.638, 7.999, 14.18], [3.985, 3.134, 19.818], [7.225, 8.316, 20.387], [7.448, 5.736, 22.728], [5.824, 9.803, 20.113], [7.558, 5.547, 20.595], [2.44, 5.39, 18.3], [5.748, 4.2, 20.057], [0.425, 10.479, 20.505], [3.772, 6.775, 18.952], [3.945, 7.17, 24.254], [3.948, 4.365, 24.2], [2.142, 4.118, 20.061], [8.953, 5.698, 15.987], [0.443, 9.611, 24.199], [3.946, 5.739, 22.728], [7.544, 6.866, 18.946], [5.641, 5.954, 18.999], [7.452, 1.923, 24.27], [3.948, 0.492, 22.741], [0.449, 4.366, 24.196], [5.926, 6.016, 15.289], [5.702, 9.578, 22.25], [2.198, 6.858, 22.431], [5.702, 3.074, 23.835], [2.2, 1.606, 22.446], [9.204, 2.878, 18.405], [5.697, 6.852, 22.438], [1.125, 8.292, 17.032], [2.195, 9.582, 22.245], [9.2, 4.331, 22.245], [2.201, 3.077, 23.831], [5.701, 1.602, 22.453], [2.394, 9.652, 20.068], [6.0, 0.874, 18.755], [9.198, 1.606, 22.449], [7.449, 0.489, 22.742], [0.48, 5.416, 20.446], [9.807, 9.965, 14.547], [7.476, 0.321, 20.715], [2.197, 8.322, 23.824], [4.467, 7.246, 16.909], [0.304, 1.537, 18.973], [0.447, 5.741, 22.723], [7.452, 4.364, 24.203], [9.192, 9.581, 22.248], [9.164, 4.162, 20.098], [2.761, 6.399, 13.534], [0.448, 7.17, 24.25], [5.346, 8.858, 16.814], [0.677, 8.868, 15.41], [0.408, 2.821, 20.478], [9.457, 8.159, 12.279], [1.943, 4.11, 16.48], [0.626, 1.281, 14.079], [2.077, 0.49, 18.608], [9.632, 7.584, 15.474], [0.467, 6.68, 18.49], [3.912, 1.718, 18.084], [4.408, 10.344, 16.754], [7.24, 6.304, 16.91], [7.434, 3.037, 20.229], [2.034, 7.756, 19.655], [2.494, 5.347, 15.322], [1.12, 2.907, 15.462], [4.506, 6.731, 14.211], [0.314, 5.222, 16.717], [7.625, 6.416, 14.39], [1.525, 10.468, 15.536], [1.574, 3.06, 18.265], [8.183, 8.519, 13.911], [7.571, 1.589, 16.58], [9.323, 8.028, 18.968], [9.033, 0.471, 18.695], [7.456, 2.016, 18.226]]}, "notes_on_the_results": {"known_limit": "Where our DFT code holds a lanthanide's 4f shell in the core, it uses pslibrary's PAW files with an added f projector. That projector was set by agreement with VASP, so a repeat in VASP isn't wholly independent. "}, "run_times": ["melt and quench of 2 cells with the learned potential PET-MAD, 64 runs (170 atoms): 2,054 to 5,430 s each on 4 vCPUs (AMD EPYC, Intel Xeon).", "r²SCAN relaxation in our DFT code, 128 runs (170 atoms): 115 to 960 s each on 16 vCPUs (AMD EPYC, Intel Xeon).", "HSE06 single point in our DFT code, 4 runs (170 atoms): 704 to 1,156 s each on 16 vCPUs (AMD EPYC, Intel Xeon)."]}